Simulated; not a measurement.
{"material": "amorphous Ta₆₄Si₃₀Te₆ oxide", "nominal_atomic_percent": {"O": 69.88, "Si": 9.04, "Ta": 19.28, "Te": 1.81}, "how_its_cells_were_made": "The learned potential PET-MAD-S 1.6 cooled 6 melts of about 100 atoms (starting temperature 3900 to 4500 K) at 87 to 98 K/ps, with its pressure corrected to DFT's, to 45% of their starting temperature, and then to 300 K in a few ps. VASP, in r²SCAN+rVV10 without spin, then relaxed each glass's atoms and volume at 0 K. Springs kept the hot anions from pairing. So fast a quench leaves more disorder than a real glass has, and the composition may really crystallise or unmix.", "cell": "Number 4 of 6. One cell's values scatter about the glass's.", "atoms_in_the_cell": {"O": 70, "Si": 9, "Ta": 20, "Te": 1}, "structure": {"method": "A learned potential's quench, last relaxed in r²SCAN+rVV10 by our DFT code.", "cubic_cell_side_angstrom": 11.306, "positions_angstrom": {"O": [[8.38, 5.76, 6.48], [9.71, 7.06, 4.31], [1.2, 8.8, 5.46], [3.56, 6.59, 5.1], [7.25, 9.06, 8.0], [9.05, 2.66, 6.79], [8.01, 8.69, 3.28], [9.89, 7.27, 1.6], [9.34, 2.46, 1.59], [9.24, 1.23, 4.72], [0.73, 2.01, 10.11], [4.15, 1.79, 6.19], [9.93, 4.88, 2.25], [1.68, 7.15, 1.53], [5.36, 8.12, 6.44], [6.61, 2.3, 3.67], [6.63, 3.87, 6.06], [2.04, 9.59, 2.73], [0.69, 2.28, 1.34], [3.29, 9.14, 7.53], [0.31, 5.42, 0.37], [9.8, 9.5, 9.29], [0.6, 10.28, 0.68], [9.75, 3.55, 10.42], [2.25, 4.34, 2.18], [0.53, 2.24, 6.36], [0.96, 9.04, 8.37], [4.26, 7.44, 8.95], [9.92, 7.6, 7.41], [2.17, 0.46, 7.37], [3.85, 8.96, 1.38], [0.2, 3.59, 3.98], [6.17, 6.2, 5.05], [4.55, 0.02, 2.08], [5.32, 9.47, 9.92], [10.15, 5.15, 8.39], [3.33, 2.28, 3.51], [5.23, 4.25, 9.84], [2.62, 3.77, 10.94], [0.97, 6.12, 3.92], [4.94, 8.44, 3.9], [6.41, 1.62, 10.2], [9.39, 6.23, 10.66], [2.8, 8.74, 10.51], [2.39, 4.07, 5.78], [1.97, 6.23, 9.98], [1.85, 6.59, 7.29], [10.97, 5.44, 5.99], [3.49, 1.55, 10.16], [5.14, 10.83, 7.2], [0.99, 0.86, 3.56], [0.05, 8.08, 11.02], [9.42, 11.21, 7.42], [0.22, 10.99, 5.87], [7.56, 5.97, 2.1], [6.23, 6.7, 10.3], [5.14, 0.07, 4.43], [8.65, 4.01, 4.14], [7.72, 4.72, 9.37], [6.03, 5.77, 7.74], [10.54, 9.53, 3.55], [2.42, 3.11, 8.42], [6.74, 1.16, 6.12], [8.92, 9.28, 5.63], [3.92, 6.36, 0.41], [2.84, 10.51, 4.76], [8.76, 9.29, 0.59], [5.16, 2.59, 1.31], [9.89, 0.46, 10.97], [6.29, 8.24, 1.0]], "Si": [[9.35, 8.64, 4.23], [10.65, 6.7, 0.29], [6.8, 5.44, 6.36], [5.23, 0.59, 6.0], [2.21, 2.56, 9.96], [6.25, 5.41, 9.32], [9.26, 4.91, 9.71], [9.86, 6.02, 7.07], [5.01, 7.33, 5.11]], "Ta": [[10.2, 1.21, 6.29], [1.88, 8.84, 0.87], [9.01, 9.31, 7.55], [1.92, 5.84, 5.6], [2.25, 5.43, 0.58], [5.26, 9.14, 8.05], [2.35, 7.61, 8.87], [10.24, 9.87, 11.03], [4.98, 1.65, 2.94], [10.57, 5.38, 3.98], [3.95, 9.93, 3.27], [7.98, 7.75, 1.68], [10.52, 2.15, 0.11], [2.37, 2.27, 6.79], [1.7, 9.92, 6.92], [5.05, 2.55, 10.69], [0.86, 10.37, 4.12], [7.76, 2.53, 5.34], [4.87, 7.94, 11.07], [1.46, 2.74, 2.95]], "Te": [[8.23, 4.0, 2.23]]}}, "density": {"method": "The volume that VASP's r²SCAN+rVV10 gave after the learned potential's quench.", "known_error": "It was 4% from the measured density (root mean square) in 45 oxide glasses and dense films.", "g_per_cm3": 5.88}, "thermal_conductivity": {"method": "Calculated by the harmonic theory of Allen and Feldman, in r²SCAN+rVV10 without spin, by our plane-wave PAW DFT code. That relaxed the cell's atoms again at its volume, to 0.003 eV/Å, and found its force constants by perturbation theory, at 500 eV and Γ. They were interpolated to 4×4×4 wavevectors, with the long-ranged forces of the Born charges. A mode's diffusivity sums its couplings to the others by the heat flux, and we gave that sum's delta function a Gaussian's standard deviation of 1.2 meV, which is four spacings of the lower half of the modes. The modes have Bose–Einstein statistics, and the structure is frozen at every temperature. Anharmonicity, the long free paths of sound waves, any electrons' heat and a film's interfaces are left out.", "known_error": "It usually reads low, and it failed its check on films. For about 55 bulk oxide glasses at room temperature, it gave a median 0.8 of the measured value, and 0.65 to 1.1 for eight in ten. About a quarter of those were measured as diffusivities, which we multiplied by our own heat capacities. For 19 oxide and nitride films the median was 0.8 too, but that range was 0.5 to 1.6, and it predicted the changes between one laboratory's films no better than assuming none. In–Zn and In–Ga–Zn oxides read 0.45 to 0.75, and no oxide of Hf or Zr could be checked. Other temperatures are nearly unchecked, and the cold values can be much lower still, as Si₃N₄'s was at 100 K.", "at_300_k_w_per_m_k": 0.603, "along_x_y_and_z_at_300_k_w_per_m_k": [0.614, 0.574, 0.621], "by_temperature_w_per_m_k": {"100 K": 0.324, "150 K": 0.43, "200 K": 0.505, "250 K": 0.561, "300 K": 0.603, "400 K": 0.661, "500 K": 0.696, "600 K": 0.719}}, "dielectric_response": {"method": "Perturbation theory in r²SCAN+rVV10 by our DFT code, on a shifted 2×2×2 mesh, with the ions' part from the harmonic modes at Γ. One soft mode can dominate that part in a cell.", "known_error": "These weren't themselves checked against measurements. In 356 oxide cells both constants were a median 2% above those of a method in VASP, whose static constant erred by about 25% against measured oxides. That one was 1.6 to 1.8 times too high for five of nine films with much La or Zr, and only 0.4 to 0.6 of the four highest measured constants, those of Nb₂O₅, SrTa₂O₆, LaLuO₃ and a bismuth borate.", "electronic_dielectric_constant": 3.57, "static_dielectric_constant": 13.4, "mean_born_charges_e": {"O": -2.21, "Si": 3.84, "Ta": 5.81, "Te": 4.39}}, "run_times": ["r²SCAN+rVV10 relaxation, perturbation theory with a field and Allen–Feldman sums in our DFT code (100 atoms): 585 s on 16 vCPUs (AMD EPYC)."]}